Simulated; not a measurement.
{"material": "amorphous Al₅₉B₃₆Si₅ oxide", "family": "silicate glasses and oxynitrides", "design": {"base": "Al", "second": "Si", "second_percent": 5, "third": "B", "third_percent": 36, "fourth": null, "fourth_percent": 0, "nitrogen": 0}, "nominal_atomic_percent": {"Al": 23.37, "B": 14.26, "O": 60.4, "Si": 1.98}, "method": "One cell of this glass, which learned potentials quenched from the melt and DFT then relaxed. One cell's values scatter about the glass's. Springs kept the hot anions from pairing. So fast a quench leaves more disorder than a real glass has, and the composition may really crystallise or unmix. VASP then calculated the cells in r²SCAN+rVV10 at one k-point, without spin. A cell counts as relaxed if no force is over 0.15 eV/Å. A learned potential proposes how the ions follow a strain or a field, and directions in which it slides are pinned. That can leave one cell's modulus a fifth too high. The moduli are Voigt's averages, an upper bound. Neighbours are counted within 1.32 times the cation's usual distance to its three nearest anions, and their means are over the cations. The mean bond length averages each kind of bond's median. The formation energy is from the elements' crystals and molecules, whose runs had their own cutoff and k-meshes, with no correction. The electrons' responses are plain r²SCAN's. The spectrum is of independent electrons on a finer mesh, with the empty bands raised by HSE06's shift. Tauc's line is fitted where α is 30,000 to 200,000 per cm, and no gap is given where it ends well below the cells' lowest transitions. The index is at 633 nm, from ε∞ in a finite field, with that spectrum's dispersion.", "check_against_measurements": {"summary": "Against measurements on dense films and bulk glasses of oxides and oxynitrides, this method's mean error, and its root-mean-square error in a change, were: density 1% low and 5% (45 cases); Young's modulus 18% low and 21% (29 cases); index 1% high and 3% (34 cases); dielectric constant κ 3% low and 37% (76 cases); Tauc gap 13% low and 23% (31 cases, and 1 with no value). Over amorphous materials of all sorts, they were 1% high and 2% for 50 bond lengths, and 1% high and 13% for 53 coordination numbers. No formation energy or thermal conductivity was compared.", "properties": {"density": {"bar": "met", "least_change_taken_as_resolved": "12%"}, "Young's modulus": {"bar": "missed, with an error in a change of 21% (23% among films), against a bar of 11% and 64% for predicting no change", "least_change_taken_as_resolved": "26%"}, "refractive index": {"bar": "missed, with an error in a change of 4.1% among films, against a bar of 3.5% and 19% for predicting no change", "least_change_taken_as_resolved": "7%"}, "dielectric constant κ": {"bar": "missed, with an error in a change of 37% (45% among films), against a bar of 15% and 90% for predicting no change", "least_change_taken_as_resolved": "57%"}, "Tauc gap": {"bar": "missed, with an error in a change of 23%, against a bar of 9% and 39% for predicting no change", "least_change_taken_as_resolved": "26%"}, "mean bond length": {"bar": "missed, with an error in a change of 2.7% among films, against a bar of 2% and 22% for predicting no change", "least_change_taken_as_resolved": "4%"}, "mean coordination number": {"bar": "missed, with an error in a change of 13% (15% among films), against a bar of 10% and 69% for predicting no change", "least_change_taken_as_resolved": "17%"}}}, "atoms_in_the_cell": {"Al": 24, "B": 14, "O": 61, "Si": 2}, "density_g_per_cm3": 2.696, "mean_coordination": 4.075, "mean_bond_length_angstrom": 1.697, "formation_energy_ev_per_atom": -2.944, "failures": ["It gave no elastic constants. They came out unstable, which this method's noise can cause."], "structure_from_the_learned_potential": {"cubic_cell_side_angstrom": 10.43, "positions_angstrom": {"Al": [[1.045, 2.934, 2.946], [7.747, 5.272, 8.595], [7.196, 5.283, 5.915], [1.038, 2.448, 8.694], [9.554, 9.279, 7.905], [3.132, 6.687, 10.311], [6.662, 7.529, 10.406], [6.036, 7.409, 3.122], [5.097, 6.522, 7.771], [2.744, 5.316, 2.582], [9.396, 9.167, 0.791], [7.476, 0.215, 10.038], [6.266, 4.424, 3.493], [3.14, 3.687, 0.332], [4.358, 3.809, 6.227], [0.663, 7.432, 1.707], [6.617, 2.898, 8.131], [8.691, 1.528, 2.566], [3.916, 1.376, 7.713], [2.104, 5.219, 8.168], [5.113, 9.989, 2.809], [4.57, 9.65, 10.122], [9.978, 6.703, 6.779], [6.969, 3.179, 0.677]], "B": [[9.881, 2.371, 0.705], [9.168, 3.801, 4.575], [4.435, 9.104, 6.587], [0.017, 4.042, 6.769], [7.288, 0.723, 6.937], [7.671, 9.543, 3.677], [9.089, 6.312, 0.532], [0.65, 7.426, 9.41], [4.884, 1.398, 0.336], [8.27, 8.982, 5.86], [2.403, 1.697, 5.212], [1.331, 0.581, 7.056], [3.701, 8.02, 4.551], [5.162, 5.406, 1.522]], "O": [[5.752, 6.811, 1.424], [0.936, 6.787, 5.722], [3.674, 8.264, 10.061], [5.4, 3.342, 4.73], [8.469, 0.259, 1.137], [2.317, 6.764, 1.652], [9.909, 4.408, 5.566], [3.513, 8.894, 5.547], [4.37, 0.853, 9.486], [7.901, 9.93, 6.829], [4.515, 8.38, 3.456], [10.239, 2.355, 9.863], [1.67, 0.65, 5.752], [1.501, 6.362, 9.513], [9.721, 2.925, 3.703], [0.217, 0.075, 7.543], [2.161, 2.129, 3.976], [10.414, 7.696, 8.261], [6.898, 1.507, 5.893], [4.519, 5.188, 2.803], [8.922, 5.589, 9.843], [7.538, 8.688, 4.768], [6.91, 3.872, 9.536], [8.83, 9.612, 9.445], [2.146, 1.174, 8.081], [6.517, 6.122, 4.184], [5.177, 0.659, 4.105], [0.513, 8.249, 0.043], [4.58, 0.125, 1.264], [8.31, 7.536, 0.634], [9.398, 8.407, 6.26], [8.395, 0.209, 3.75], [10.008, 6.06, 1.482], [6.292, 9.233, 10.07], [0.352, 5.133, 7.568], [6.411, 6.493, 9.001], [10.216, 8.776, 2.308], [2.058, 3.88, 1.709], [4.323, 2.56, 0.767], [8.246, 6.273, 6.99], [5.17, 8.058, 7.01], [7.211, 1.196, 8.234], [7.012, 2.3, 3.139], [3.213, 6.754, 4.498], [2.76, 4.872, 6.387], [6.737, 9.094, 2.694], [4.925, 2.874, 7.699], [7.875, 4.249, 4.531], [3.627, 6.046, 8.561], [2.258, 3.692, 9.192], [8.632, 2.825, 1.161], [3.363, 2.253, 6.043], [1.691, 4.88, 3.934], [0.314, 2.816, 7.153], [5.452, 5.291, 6.524], [4.13, 5.228, 0.485], [6.346, 4.498, 1.67], [7.584, 4.009, 7.217], [4.569, 10.323, 7.115], [6.358, 1.534, 0.273], [0.178, 1.845, 1.76]], "Si": [[2.055, 5.817, 5.208], [6.152, 1.863, 4.458]]}}, "structure_relaxed_by_dft": {"cubic_cell_side_angstrom": 10.409, "positions_angstrom": {"Al": [[1.049, 2.95, 2.938], [7.738, 5.261, 8.572], [7.173, 5.285, 5.892], [1.05, 2.421, 8.672], [9.517, 9.263, 7.888], [3.119, 6.682, 10.287], [6.639, 7.515, 10.388], [6.052, 7.41, 3.116], [5.093, 6.517, 7.757], [2.734, 5.309, 2.572], [9.352, 9.133, 0.801], [7.454, 0.213, 10.017], [6.244, 4.417, 3.484], [3.127, 3.682, 0.32], [4.347, 3.806, 6.222], [0.64, 7.406, 1.743], [6.615, 2.895, 8.11], [8.694, 1.532, 2.568], [3.92, 1.374, 7.699], [2.098, 5.212, 8.152], [5.098, 9.974, 2.809], [4.545, 9.642, 10.112], [9.961, 6.701, 6.776], [6.965, 3.176, 0.678]], "B": [[9.874, 2.358, 0.705], [9.145, 3.803, 4.562], [4.467, 9.099, 6.57], [0.016, 4.035, 6.758], [7.259, 0.706, 6.932], [7.682, 9.529, 3.649], [9.068, 6.275, 0.541], [0.637, 7.415, 9.408], [4.875, 1.408, 0.341], [8.253, 8.951, 5.837], [2.406, 1.688, 5.191], [1.326, 0.562, 7.027], [3.69, 7.994, 4.539], [5.148, 5.397, 1.514]], "O": [[5.734, 6.806, 1.425], [0.926, 6.771, 5.702], [3.643, 8.262, 10.034], [5.39, 3.341, 4.73], [8.459, 0.266, 1.137], [2.299, 6.759, 1.654], [9.886, 4.404, 5.557], [3.521, 8.849, 5.554], [4.363, 0.859, 9.458], [7.87, 9.889, 6.815], [4.518, 8.363, 3.453], [10.237, 2.323, 9.841], [1.67, 0.63, 5.721], [1.49, 6.349, 9.502], [9.709, 2.929, 3.692], [0.202, 0.08, 7.523], [2.165, 2.13, 3.956], [10.388, 7.694, 8.252], [6.883, 1.505, 5.893], [4.501, 5.161, 2.798], [8.92, 5.571, 9.813], [7.533, 8.657, 4.732], [6.908, 3.868, 9.515], [8.794, 9.576, 9.43], [2.155, 1.151, 8.054], [6.494, 6.118, 4.183], [5.155, 0.654, 4.11], [0.482, 8.222, 0.077], [4.562, 0.137, 1.269], [8.281, 7.503, 0.641], [9.388, 8.389, 6.232], [8.404, 0.215, 3.752], [9.982, 6.02, 1.502], [6.265, 9.215, 10.054], [0.352, 5.132, 7.556], [6.4, 6.475, 8.989], [10.13, 8.725, 2.344], [2.043, 3.882, 1.688], [4.315, 2.572, 0.769], [8.229, 6.274, 6.973], [5.201, 8.054, 7.01], [7.202, 1.19, 8.231], [7.004, 2.288, 3.139], [3.182, 6.735, 4.457], [2.75, 4.858, 6.368], [6.729, 9.094, 2.671], [4.924, 2.875, 7.688], [7.852, 4.248, 4.512], [3.616, 6.049, 8.534], [2.258, 3.679, 9.157], [8.625, 2.828, 1.156], [3.356, 2.252, 6.036], [1.666, 4.853, 3.912], [0.321, 2.807, 7.139], [5.438, 5.285, 6.515], [4.107, 5.228, 0.479], [6.338, 4.492, 1.665], [7.58, 4.003, 7.19], [4.619, 10.336, 7.06], [6.352, 1.532, 0.28], [0.188, 1.833, 1.768]], "Si": [[2.038, 5.792, 5.186], [6.136, 1.857, 4.457]]}}, "run_times": ["melt and quench on the learned potential PET-MAD-S 1.6 (with VASP's single points, to correct its pressure), 6 runs (101 atoms): 4,392 to 6,359 s each on 4 vCPUs (AMD EPYC, Intel Xeon).", "r²SCAN+rVV10 relaxation in VASP, 6 runs (101 atoms): 301 to 539 s each on 16 vCPUs (AMD EPYC).", "r²SCAN response to a field in VASP, 4 runs (101 atoms): 494 to 2,013 s each on 16 vCPUs (AMD EPYC, Intel Xeon).", "r²SCAN+rVV10 force constants in VASP, 4 runs (101 atoms): 477 to 729 s each on 16 vCPUs (AMD EPYC, Intel Xeon).", "r²SCAN+rVV10 elastic constants in VASP, 5 runs (101 atoms): 563 to 882 s each on 16 vCPUs (AMD EPYC, Intel Xeon).", "HSE06 levels in VASP, 4 runs (101 atoms): 76 to 131 s each on 16 vCPUs (AMD EPYC, Intel Xeon).", "r²SCAN optical spectrum in VASP, 4 runs (101 atoms): 408 to 486 s each on 16 vCPUs (AMD EPYC).", "r²SCAN+rVV10 elastic constants in VASP, with no result: 688 s on 16 vCPUs (Intel Xeon)."]}